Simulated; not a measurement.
{"material": "amorphous SiO₂/largely crystalline HfO₂ with an oxide layer of 50% Ba and 50% Ta", "family": "dipole layers between amorphous silica and largely crystalline hafnia", "design": {"dopant": "Ta", "codopant": "Ba", "share": 50}, "added_cations_1e14_per_cm2": {"Ba": 3.63, "Ta": 3.63}, "method": "Learned potentials made this structure. NEP89 quenched the two films, and PET-MAD relaxed them, and then, with every mass set to 25 u, melted the middle of the stack at 5000 K, held it at 3200 K for 4.5 ps, cooled it to 1400 K in 9 ps and then to 100 K, and relaxed it. r²SCAN at 500 eV (PAW, Γ point, dipole correction) then relaxed it for up to 12 steps, towards 0.12 eV/Å. Atoms tagged 0 stayed where the potentials put them, and those tagged 2 moved as one body. The undoped stacks' and crystalline oxides' values were calculated beforehand in the DFT code, with the same PAW files. A threshold shift is the vacuum step of a blank, which is the same stack with a layer of HfO₂, less this stack's.", "check_against_measurements": "This method missed its check: for six elements, differences between mean shifts were 0.32 V off, where 0.25 was allowed and predicting no change gives 0.44. That supports a large change's direction, and not its size. The other quantities are unchecked. No measured shift was compared for Ba.", "limits": "There is no silicon channel, gate metal or fixed charge, and the layer was put at the interface by hand. The potentials have no explicit long-range electrostatics. PET-MAD's energies favour large dipoles more than r²SCAN's do, so it probably exaggerates differences between layers. The slab's free faces can set its gap. The melt's height is fixed by an assumed volume for each oxide, which the added thickness mostly repeats.", "note": "This is one small glass. Its step scatters from glass to glass by 0.6 to 1.2 V, depending on the layer, so only the mean of many is a prediction. A state's shares are as the DFT code divides it among the atoms, and another division would give other shares.", "zero_of_the_shifts": "The blank only adds HfO₂ to HfO₂, which should shift nothing, yet its vacuum step lies 0.26 ± 0.05 V from that of the stack with no layer, for an unknown cause. So the zero of these shifts is unsure by about that much, and those from the blank were mostly more negative than the measured ones.", "threshold_shift_of_all_cells_V": {"mean": -0.731, "standard_error": 0.082, "cells": 128, "mean_from_the_stack_with_no_layer": -0.466}, "r2SCAN": {"vacuum_step_hafnia_less_silica_eV": -0.838, "slab_gap_eV": 3.603, "highest_filled_state_shares": {"O": 0.95, "Si": 0.04, "Hf": 0.0, "Ba": 0.01, "Ta": 0.0}, "lowest_empty_state_shares": {"O": 0.34, "Si": 0.0, "Hf": 0.13, "Ba": 0.0, "Ta": 0.53}, "threshold_shift_V": -0.77, "largest_force_left_eV_per_angstrom": 0.934, "dopants": {"Ba": {"effective_coordination_number": 5.62, "oxygen_bond_angstrom": 2.741, "share_of_its_oxygens_on_Si": 0.52, "share_of_its_oxygens_on_Hf": 0.3}, "Ta": {"effective_coordination_number": 4.9, "oxygen_bond_angstrom": 1.948, "share_of_its_oxygens_on_Si": 0.06, "share_of_its_oxygens_on_Hf": 0.67}}, "Si_O_Si_bridges": 45, "oxygens_on_one_Si": 6, "O_O_bonds": 0}, "structure_from_the_learned_potentials": {"cell_angstrom": [10.5, 10.5, 30.0], "elements": "O O O Si O Si O Si O O O Si Si O Si O Si O O Si O O O Si Si O O O Si Si O Si O Si O Si O Si O Si O O Si O Si O O O O Si O O O O O O O O O O Si O Si O Si O O O O O Si O Hf Hf O Hf O O O O O O Hf O Hf Hf O Hf O Hf O O O O O Hf Hf Hf O O Hf O Hf O O O O Hf Hf O O O Hf O O O Hf O O Hf O O O Hf O O O O O O Hf O Hf O O O Hf O O Hf O O Hf O Ba O Ta Ta Ba O O O O Ba O O O O Ta O O O Ta Ba O O", "tags": "1110100110100011111010010000001110010101011001001011010100111100100011102221121221221211112211121112121211212121221211222122212121112122121212211111111111111111111111", "positions_angstrom": [[2.565, 5.98, 10.187], [4.372, 0.56, 9.985], [1.854, 9.576, 10.135], [3.048, 6.274, 8.656], [5.715, 5.74, 9.961], [3.704, 4.766, 6.19], [3.866, 1.414, 7.701], [3.527, 1.581, 10.956], [9.84, 9.663, 14.649], [5.513, 8.206, 5.576], [7.62, 6.699, 11.513], [8.765, 9.824, 6.508], [5.03, 0.634, 8.518], [2.208, 0.648, 5.752], [2.162, 9.614, 11.692], [7.037, 10.088, 11.501], [5.646, 7.204, 9.21], [8.655, 8.553, 12.523], [8.348, 1.54, 10.081], [8.962, 6.721, 6.7], [4.043, 6.159, 12.514], [8.94, 5.704, 7.979], [10.147, 10.12, 5.664], [2.636, 6.455, 11.752], [7.987, 1.631, 8.495], [7.657, 6.452, 5.729], [0.04, 3.918, 9.137], [5.44, 9.821, 7.626], [5.764, 9.775, 6.019], [8.961, 4.293, 8.776], [3.153, 8.272, 11.983], [7.102, 8.409, 11.676], [0.418, 1.267, 9.436], [3.611, 1.467, 6.101], [2.461, 5.691, 5.588], [4.383, 7.651, 13.174], [8.666, 0.412, 7.698], [7.969, 0.883, 11.516], [1.766, 6.825, 7.834], [0.544, 10.147, 9.272], [6.324, 6.992, 7.773], [8.113, 4.564, 10.14], [5.867, 2.945, 12.603], [6.371, 1.542, 8.568], [6.106, 6.777, 6.168], [9.314, 0.599, 12.403], [8.414, 3.063, 7.846], [5.112, 5.533, 5.765], [9.82, 9.297, 9.776], [1.471, 6.856, 6.225], [6.348, 8.283, 10.145], [2.878, 0.522, 12.066], [4.819, 0.511, 5.424], [4.62, 2.53, 11.674], [8.879, 8.308, 7.105], [6.43, 4.43, 12.201], [3.632, 4.993, 7.811], [3.628, 3.132, 5.778], [0.836, 9.359, 12.587], [0.165, 3.023, 11.608], [9.76, 9.665, 13.065], [5.889, 8.13, 12.824], [1.202, 9.896, 6.171], [1.726, 8.403, 5.691], [6.918, 5.35, 10.968], [1.096, 9.805, 7.775], [4.09, 7.516, 8.854], [7.354, 10.024, 5.692], [7.208, 2.052, 12.373], [2.41, 2.554, 10.279], [0.734, 2.697, 10.171], [10.402, 6.494, 5.958], [4.126, 9.432, 24.142], [9.383, 9.427, 24.154], [5.273, 0.679, 24.576], [3.115, 9.415, 20.4], [1.805, 4.15, 20.983], [0.347, 2.427, 22.758], [9.471, 7.636, 20.621], [5.599, 5.931, 22.757], [5.269, 4.182, 24.571], [6.685, 4.188, 16.935], [4.122, 5.929, 24.141], [8.129, 2.428, 22.571], [5.651, 0.733, 19.187], [1.464, 0.679, 23.04], [7.159, 4.161, 21.062], [0.421, 7.8, 18.997], [8.232, 6.44, 15.546], [8.247, 5.884, 20.436], [0.35, 9.429, 22.759], [8.124, 5.931, 22.57], [1.693, 0.707, 20.91], [6.929, 0.73, 20.856], [4.212, 4.279, 20.313], [1.459, 7.678, 23.036], [2.976, 5.897, 20.464], [3.013, 2.5, 20.392], [4.51, 9.349, 18.796], [2.833, 0.684, 24.515], [0.393, 0.646, 19.324], [0.026, 7.674, 24.569], [0.268, 3.97, 18.417], [5.269, 7.68, 24.573], [1.167, 4.507, 16.729], [6.912, 9.426, 18.998], [8.087, 0.68, 24.533], [2.516, 5.84, 17.158], [4.124, 2.429, 24.144], [4.194, 0.664, 20.614], [2.872, 5.926, 22.553], [1.472, 2.401, 18.933], [1.46, 4.177, 23.037], [2.878, 9.44, 22.554], [4.345, 2.321, 18.773], [5.604, 9.432, 22.762], [5.136, 4.225, 18.447], [1.397, 7.545, 17.176], [2.83, 4.18, 24.51], [9.381, 2.425, 24.154], [0.344, 5.926, 22.754], [8.38, 2.059, 15.512], [8.084, 7.68, 24.527], [6.714, 4.18, 23.053], [0.026, 4.176, 24.572], [9.434, 2.016, 18.376], [2.877, 2.427, 22.553], [9.712, 9.475, 18.807], [2.83, 7.681, 24.505], [6.919, 7.688, 20.789], [8.369, 9.394, 20.425], [4.292, 7.665, 20.662], [9.378, 5.925, 24.153], [6.242, 1.26, 17.004], [8.083, 4.178, 24.527], [8.133, 9.437, 22.571], [8.266, 2.518, 20.498], [0.03, 0.676, 24.574], [1.699, 7.693, 20.733], [6.719, 0.68, 23.057], [9.463, 0.726, 20.707], [5.603, 2.43, 22.763], [6.714, 7.68, 23.054], [6.444, 7.382, 17.363], [1.939, 9.467, 15.466], [1.224, 6.3, 12.377], [7.937, 2.62, 17.151], [5.674, 7.776, 19.172], [9.546, 3.546, 13.621], [1.484, 5.68, 18.975], [1.693, 9.583, 18.931], [6.641, 5.743, 19.133], [4.081, 6.33, 18.618], [7.421, 9.01, 15.414], [3.943, 4.437, 16.941], [9.466, 4.219, 20.049], [5.42, 2.875, 14.153], [3.829, 7.888, 14.621], [7.789, 5.903, 17.177], [3.359, 1.108, 15.85], [9.166, 6.509, 18.412], [9.08, 4.22, 17.209], [5.073, 1.438, 15.422], [10.1, 6.983, 10.494], [5.564, 10.494, 14.517], [6.909, 2.527, 19.002]]}, "structure_after_r2SCAN": {"cell_angstrom": [10.5, 10.5, 30.0], "elements": "O O O Si O Si O Si O O O Si Si O Si O Si O O Si O O O Si Si O O O Si Si O Si O Si O Si O Si O Si O O Si O Si O O O O Si O O O O O O O O O O Si O Si O Si O O O O O Si O Hf Hf O Hf O O O O O O Hf O Hf Hf O Hf O Hf O O O O O Hf Hf Hf O O Hf O Hf O O O O Hf Hf O O O Hf O O O Hf O O Hf O O O Hf O O O O O O Hf O Hf O O O Hf O O Hf O O Hf O Ba O Ta Ta Ba O O O O Ba O O O O Ta O O O Ta Ba O O", "tags": "1110100110100011111010010000001110010101011001001011010100111100100011102221121221221211112211121112121211212121221211222122212121112122121212211111111111111111111111", "positions_angstrom": [[2.544, 6.004, 10.189], [4.381, 0.54, 9.983], [1.941, 9.536, 10.065], [3.048, 6.274, 8.656], [5.723, 5.773, 9.953], [3.704, 4.766, 6.19], [3.866, 1.414, 7.701], [3.55, 1.6, 10.921], [9.956, 9.761, 14.506], [5.513, 8.206, 5.576], [7.626, 6.737, 11.5], [8.765, 9.824, 6.508], [5.03, 0.634, 8.518], [2.208, 0.648, 5.752], [2.227, 9.604, 11.618], [7.056, 10.127, 11.511], [5.653, 7.23, 9.206], [8.734, 8.587, 12.389], [8.349, 1.601, 10.076], [8.962, 6.721, 6.7], [4.147, 6.14, 12.416], [8.94, 5.704, 7.979], [10.147, 10.12, 5.664], [2.704, 6.441, 11.744], [7.987, 1.631, 8.495], [7.657, 6.452, 5.729], [0.04, 3.918, 9.137], [5.44, 9.821, 7.626], [5.764, 9.775, 6.019], [8.961, 4.293, 8.776], [3.205, 8.265, 12.05], [7.155, 8.452, 11.646], [0.452, 1.272, 9.495], [3.611, 1.467, 6.101], [2.461, 5.691, 5.588], [4.486, 7.591, 13.145], [8.666, 0.412, 7.698], [7.981, 0.944, 11.515], [1.766, 6.825, 7.834], [0.592, 10.164, 9.274], [6.324, 6.992, 7.773], [8.127, 4.608, 10.122], [5.871, 3.005, 12.544], [6.371, 1.542, 8.568], [6.106, 6.777, 6.168], [9.365, 0.612, 12.287], [8.414, 3.063, 7.846], [5.112, 5.533, 5.765], [9.867, 9.31, 9.77], [1.471, 6.856, 6.225], [6.362, 8.32, 10.128], [2.892, 0.524, 12.03], [4.819, 0.511, 5.424], [4.63, 2.566, 11.607], [8.879, 8.308, 7.105], [6.43, 4.462, 12.134], [3.632, 4.993, 7.811], [3.628, 3.132, 5.778], [0.878, 9.32, 12.445], [0.311, 3.163, 11.632], [9.829, 9.696, 12.94], [5.922, 8.221, 12.838], [1.202, 9.896, 6.171], [1.726, 8.403, 5.691], [6.942, 5.384, 10.945], [1.096, 9.805, 7.775], [4.09, 7.516, 8.854], [7.354, 10.024, 5.692], [7.125, 2.008, 12.4], [2.452, 2.558, 10.22], [0.768, 2.736, 10.189], [10.402, 6.494, 5.958], [4.592, 9.931, 23.447], [9.848, 9.926, 23.459], [5.738, 1.178, 23.881], [3.544, 9.919, 19.706], [2.244, 4.653, 20.285], [0.812, 2.926, 22.062], [9.903, 8.111, 19.942], [6.064, 6.43, 22.062], [5.734, 4.681, 23.876], [7.116, 4.689, 16.265], [4.588, 6.428, 23.446], [8.594, 2.927, 21.876], [6.088, 1.192, 18.579], [1.929, 1.178, 22.344], [7.629, 4.651, 20.368], [0.868, 8.282, 18.33], [8.777, 6.857, 14.859], [8.706, 6.355, 19.742], [0.815, 9.928, 22.064], [8.59, 6.43, 21.875], [2.139, 1.21, 20.196], [7.409, 1.205, 20.167], [4.644, 4.756, 19.613], [1.924, 8.177, 22.34], [3.408, 6.384, 19.751], [3.41, 2.994, 19.682], [4.95, 9.846, 18.134], [3.298, 1.183, 23.82], [0.808, 1.149, 18.63], [0.491, 8.173, 23.874], [0.764, 4.591, 17.707], [5.734, 8.179, 23.878], [1.628, 5.097, 15.937], [7.36, 9.884, 18.29], [8.552, 1.179, 23.838], [3.075, 6.425, 16.298], [4.589, 2.928, 23.449], [4.622, 1.169, 19.957], [3.337, 6.425, 21.858], [1.824, 2.959, 18.268], [1.926, 4.676, 22.342], [3.343, 9.939, 21.859], [4.725, 2.772, 18.035], [6.069, 9.931, 22.067], [5.589, 4.703, 17.797], [1.784, 8.006, 16.564], [3.295, 4.68, 23.815], [9.846, 2.924, 23.459], [0.809, 6.425, 22.059], [8.723, 2.339, 14.995], [8.549, 8.179, 23.832], [7.18, 4.679, 22.358], [0.491, 4.675, 23.877], [9.734, 2.42, 17.775], [3.342, 2.926, 21.858], [10.144, 9.955, 18.134], [3.295, 8.18, 23.81], [7.357, 8.182, 20.107], [8.827, 9.88, 19.738], [4.741, 8.148, 19.972], [9.844, 6.424, 23.458], [6.52, 1.618, 16.487], [8.548, 4.678, 23.832], [8.598, 9.936, 21.876], [8.726, 3.007, 19.803], [0.496, 1.176, 23.879], [2.161, 8.19, 20.047], [7.184, 1.18, 22.362], [9.936, 1.2, 20.061], [6.068, 2.929, 22.068], [7.179, 8.18, 22.359], [6.858, 7.811, 16.659], [2.156, 9.956, 15.061], [1.337, 6.249, 12.466], [8.313, 3.084, 16.55], [6.113, 8.227, 18.522], [10.538, 4.401, 13.799], [1.939, 6.184, 18.28], [2.13, 10.084, 18.233], [7.064, 6.25, 18.486], [4.538, 6.848, 17.898], [7.441, 9.861, 15.18], [4.355, 4.855, 16.318], [9.909, 4.7, 19.321], [5.283, 3.107, 14.045], [3.915, 7.569, 14.634], [8.231, 6.386, 16.461], [3.046, 1.729, 15.892], [9.622, 6.934, 17.729], [9.537, 4.638, 16.489], [4.776, 1.914, 15.462], [10.125, 7.025, 10.473], [4.919, 10.849, 14.616], [7.266, 3.072, 18.362]]}, "run_times": ["melt and quench of 2 cells with the learned potential PET-MAD, 64 runs (166 atoms): 1,967 to 9,373 s each on 4 vCPUs (AMD EPYC, Intel Xeon).", "r²SCAN relaxation, 128 runs (166 atoms): 128 to 1,095 s each on 16 vCPUs (AMD EPYC, Intel Xeon).", "HSE06 single point, 4 runs (166 atoms): 546 to 1,048 s each on 16 vCPUs (AMD EPYC, Intel Xeon)."]}